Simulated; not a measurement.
{"formula": "MnGeS4", "space_group": "C2/m", "property": "magnetic ground state among collinear orders", "method": {"name": "r²SCAN+rVV10", "program": "dft", "known_error": "On insulators without a U in our tests, it told rightly whether a magnet has a net moment or is an antiferromagnet in 124 of 135, missed measured ordered moments by 0.4 μB on average, and gave an order to 9 of 22 that really have none. Its competing phases and elements may have used one too. Put on one zero, their energies agreed within 0.13 meV per atom in nine of ten, but about one magnetic run in fifty ended in another state."}, "notes": ["The moments are spins alone, and a site's is that within a sphere whose radius is about 0.4 of its atom's shortest bond.", "A label such as S1 counts that element's sites, in the structure's order.", "Without a U, the gap in r²SCAN+rVV10 of a compound with moments on an open d shell can be several times too narrow."], "caution": "Some of these results are doubtful; see the notes after them.", "structure": {"cell": {"a": 12.874, "b": 3.387, "c": 5.877, "beta": 116.56}, "sites": [["Mn", "2a", 0, 0, 0], ["Ge", "2d", 0, 0.5, 0.5], ["S", "4i", 0.1171, 0, 0.4422], ["S", "4i", 0.3849, 0, 0.0488]], "relaxed_in": "r²SCAN+rVV10", "starting_structure": "a calculated one from the Alexandria database"}, "values": {"magnetic_order": "antiferromagnetic", "kind_of_order_is_decided_in_this_method": true, "net_moment_μB_per_formula_unit": 0.0, "site_moments_μB": {"Mn": [2.97, -2.97], "S1": [0.05, -0.05], "S2": [0.08, -0.08]}, "list_of_orders": [{"order": "spins opposed in none of the Mn–Mn pairs at 3.38 Å, all at 5.90 Å and all at 6.62 Å", "energy_meV_per_magnetic_atom": -5.2}, {"order": "the ground state's order (spins opposed in none of the Mn–Mn pairs at 3.38 Å, all at 5.90 Å and none at 6.62 Å)", "energy_meV_per_magnetic_atom": -5.0}, {"order": "spins opposed in none of the Mn–Mn pairs at 3.38 Å, all at 5.90 Å and half at 6.62 Å", "energy_meV_per_magnetic_atom": -5.0}, {"order": "parallel spins", "energy_meV_per_magnetic_atom": 0}, {"order": "spins opposed in all of the Mn–Mn pairs at 3.38 Å, all at 5.90 Å and half at 6.62 Å", "energy_meV_per_magnetic_atom": 16.8}]}, "ground_state": {"method": "r²SCAN+rVV10", "program": "dft", "energy_above_hull_meV_per_atom": 58}, "notes_on_the_results": {"notes": ["By their coarse meshes of k-points, the list's energies can be several meV off.", "Spins are parallel out to 3.39 Å, and opposed in all of the Mn–Mn pairs at 5.88 Å and in none at 6.66 Å. The spins form alternating (001) layers, 5.3 Å apart.", "This is the lowest state found from 14 collinear starts. The list's distances and energies, per Mn, are from rougher runs with fewer k-points, on the structure relaxed from parallel spins. With the two compared states relaxed and with the full k-points, this state lies 7.1 meV per Mn below parallel spins. The order that is lowest in the list has no final run to set against this one, so the pattern of the opposed spins is in doubt. The list leaves out further states, from +1.4 up. In the list, the state at 0 is a metal."]}}